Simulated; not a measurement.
{"formula": "CaScCu2Ga2", "space_group": "P-3m1", "property": "relaxed structure and formation energy", "method": {"name": "r²SCAN", "program": "dft", "known_error": "On alloys and other crystals with few anions or none in our tests, it missed measured formation enthalpies by 0.05 eV per atom and volumes by 1.5% on average. Its competing phases and elements may have used any of our builds. Put on one zero, their energies agreed within 0.13 meV per atom in nine of ten, but about one magnetic run in fifty ended in another state."}, "notes": ["A learned potential took the relaxation's first steps, and DFT finished it. No distortion of lower symmetry was looked for, except any that an order of spins or orbitals brings, so the crystal may be unstable against one.", "The hull is built from a list of measured and predicted phases of these elements, in the same method. Most of those were relaxed by a learned potential and then loosely by DFT, which in a few left the potential's cell as it was.", "In our tests the cohesive energies of 22 transition metals missed by 0.4 eV per atom on average, and a compound carries its elements' errors in proportion.", "The states at the Fermi level are averaged over about 0.1 eV.", "The formation energy is relative to fcc Ca, hcp Sc (ferromagnetic in r²SCAN, unlike the real metal; the moments lower that metal by about 40 meV per Sc atom), fcc Cu and α-Ga.", "Our list of phases has no other structure of this formula, so none was compared."], "structure": {"cell": {"a": 4.301, "c": 6.926}, "sites": [["Ca", "1a", 0, 0, 0], ["Sc", "1b", 0, 0, 0.5], ["Cu", "2d", "1/3", "2/3", 0.3081], ["Ga", "2d", "1/3", "2/3", 0.7011]], "relaxed_in": "r²SCAN", "before_relaxation": {"source": "a calculated one from the Alexandria database", "space_group": "P-3m1", "cell": {"a": 4.344, "c": 6.932}, "sites": [["Ca", "1a", 0, 0, 0], ["Sc", "1b", 0, 0, 0.5], ["Cu", "2d", "1/3", "2/3", 0.3054], ["Ga", "2d", "1/3", "2/3", 0.7025]]}}, "values": {"formation_energy_eV_per_atom": -0.499, "energy_above_hull_meV_per_atom": 0, "cohesive_energy_eV_per_atom": 3.76, "band_gap_eV": 0.0, "states_at_fermi_level_per_eV_per_atom": 0.38, "unenhanced_sommerfeld_coefficient_mJ_per_K2_per_mol_of_atoms": 0.89, "density_g_per_cm3": 5.26, "volume_Å3_per_atom": 18.49, "magnetic_order": "none", "dimensions_of_bonding": 3, "is_polar": false, "nearest_neighbours_Å": {"Cu–Ga": 2.48, "Sc–Cu": 2.82, "Ca–Ga": 3.23}, "neighbours": {"Ca": "6 Ga at 3.23 Å, 6 Cu at 3.27 Å and 2 Sc at 3.46 Å", "Sc": "6 Cu at 2.82 Å, 6 Ga at 2.85 Å and 2 Ca at 3.46 Å", "Cu": "4 Ga (3 at 2.48 and 1 at 2.72 Å), 3 Sc at 2.82 Å and 3 Ca at 3.27 Å", "Ga": "4 Cu (3 at 2.48 and 1 at 2.72 Å), 3 Sc at 2.85 Å and 3 Ca at 3.23 Å"}, "shortest_distances_of_other_pairs_Å": {"Cu–Cu": 3.64, "Ga–Ga": 3.73}, "lowest_mixture_of_other_formulas": [{"formula": "CaCuGa", "space_group": "Imm2", "share_of_atoms": 0.5, "formation_energy_eV_per_atom": -0.389, "structure_is_by_analogy": true}, {"formula": "ScCuGa", "space_group": "Imm2", "share_of_atoms": 0.5, "formation_energy_eV_per_atom": -0.561, "structure_is_from": "Alexandria"}], "energy_above_that_mixture_meV_per_atom": -24}, "notes_on_the_results": {"notes": ["The relaxed crystal is itself among the listed phases, one from Alexandria.", "No lower state came from starting with parallel or opposed spins."]}, "run_times": {"relaxation_and_ground_state": ["The learned potential PET-MAD, first guess at the structure, which DFT may not use (6 atoms): 11 s on 4 vCPUs (Intel Xeon).", "r²SCAN single point, 9 runs: from 6 s (6 atoms, 384 k-points, light settings) to 18 s (12 atoms, 192 k-points, spin-polarised, light settings) on 4 vCPUs (AMD EPYC), summing to 89 s.", "r²SCAN single point, 2 runs (12 atoms, spin-polarised, light settings): 12 s (160 k-points) and 16 s (256 k-points) on 16 vCPUs (AMD EPYC).", "r²SCAN relaxation (6 atoms, 450 k-points, 5 steps): 21 s on 4 vCPUs (AMD EPYC).", "r²SCAN single point with band energies (6 atoms, 450 k-points, bands at 254 k-points): 26 s on 4 vCPUs (AMD EPYC).", "Together these used 17 vCPU-minutes."]}}